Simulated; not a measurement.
{"conductor": "Ni2Al3 (D513)", "space_group": "P-3m1 (164)", "shape": "a free-standing (10-10) film with both faces ending in Al", "atoms_in_the_bare_cut's_repeat": "Al4Ni2", "nominal_thickness_nm_at_r²SCAN's_lattice": 0.42, "series": ["The (10-10) films of Ni2Al3 (D513) with both faces ending in Al"], "about": "The ballistic conductance counts the channels that are open along the current, with the atoms at rest. It's the most that this perfect periodic structure could pass, with ideal contacts, and isn't a resistivity: a real line conducts far less once it's longer than a mean free path, and roughness can scatter its surface's states most.", "method": "Plane-wave PAW DFT in VASP, in r²SCAN, PBEsol and RPBE, at 450 eV, with the datasets Al and Ni, about 15 Å of vacuum and no dipole correction. The structure is r²SCAN's, and in PBEsol and RPBE it's scaled evenly to that method's own bulk volume, without being relaxed again. The self-consistent run, which gives the work function, has a Gaussian smearing of 0.06 eV, and k-points that span 60 Å or more. In its fixed potential we took the bands and their slopes at 288 k-points in r²SCAN, on a mesh that is 2 times as fine near the Fermi level. Our own script then continued each level linearly across its cell of that mesh, found the chemical potential at 300 K, and averaged the number of open channels over the electrons' energies. The bulk's values are calculated likewise, along the same direction. The nominal thickness is that of a layer that holds the conductor's atoms at the bulk's mean volume for an atom. The excess energy is at 0 K, over as much of the bulk crystal as its atoms make, with the rest as Al metal. That is a lower bound, as the conductor may form a richer compound before it can stand beside that element. 1 fΩ m² is 10⁻¹⁵ Ω m², and one quantum is 77.5 µS.", "structure_found_by": "It's a flat cut through the crystal. It keeps r²SCAN's bulk lattice along its plane, in the shortest repeat. PBEsol relaxed all its atoms, both as cut and from a shaken start with no symmetry. The shaken one ended no lower, to within 4 meV, so r²SCAN then relaxed the other. Longer repeats and other packings weren't searched, so it needn't be the lowest form, and a real film might reconstruct or break up. r²SCAN's relaxation has 0.1 eV of smearing, and k-points that span 40 Å or more. With those it also tried a start with parallel moments and one with mixed signs. No moment of 0.1 μB stayed that lowers the cell by 3 meV, so the final runs start with no spin.", "tests": "Our sums gave free electrons' exact conductance within 1% in one, two and three dimensions, but they can miscount at a node or a small gap, usually upwards, unless the mesh there is very fine. Several metals' bulk conductances are within about 1% of those that a second code, our DFT code, gave by another method, and CoSi's and CuAl2's within 3%. A finer mesh moved most tested bulks' by at most about 1%. In seven films, of Cu, Ru, Mo, NiAl, MoP, CoSi and NbAs, a cutoff of 600 eV, 5 Å more vacuum, denser k-points or a finer mesh for the bands moved r²SCAN's conductance by at most 1.1%, its excess energy by 0.4% and its work function by 0.03 eV (0.7%). ", "lab_check": "The conductance hasn't been checked against measurements. The work functions missed our check, on 24 clean faces of ten elements, in films of 1.5 nm or more, against Derry, Kern and Worth's recommended values (as arXiv:1902.07811 quotes them). On average r²SCAN's were 0.28 eV (5.9%) off, PBEsol's 0.20 eV (4.2%) and RPBE's 0.41 eV (8.7%), mostly too low, where our mark was 5%. Their changes between faces were 38 to 43% off, against a mark of 35%, though about 89% had the right sign.", "doubts": ["Some of these results are doubtful; see the notes after them."], "results": {"r²SCAN": {"ballistic_conductance_along": {"[1-210]": {"in_quanta_of_2e2_over_h_per_nm_of_width": 2.14, "per_area_of_the_cross_section_per_fOhm_m2": 0.399, "the_bulk's_per_fOhm_m2": 0.569, "over_the_bulk's": 0.702, "quanta_with_the_chemical_potential_shifted_by_eV": {"-0.2": 0.99, "-0.1": 0.861, "+0.1": 3.84, "+0.2": 4.97}, "conductivity_over_the_bulk's_if_all_states_had_one_lifetime": 0.482}, "[0001]": {"in_quanta_of_2e2_over_h_per_nm_of_width": 0.73, "per_area_of_the_cross_section_per_fOhm_m2": 0.136, "the_bulk's_per_fOhm_m2": 0.427, "over_the_bulk's": 0.318, "quanta_with_the_chemical_potential_shifted_by_eV": {"-0.2": 0.718, "-0.1": 0.5, "+0.1": 1.28, "+0.2": 1.78}, "conductivity_over_the_bulk's_if_all_states_had_one_lifetime": 0.184}}, "density_of_states_at_the_chemical_potential_per_eV_and_atom_of_the_conductor": 0.27, "the_bulk's_density_of_states": 0.245, "work_function_eV": 4.16, "excess_energy_eV_per_atom": 0.625, "excess_energy_per_nominal_surface_J_m2": 1.54}, "PBEsol": {"lengths_scaled_by": 1.0001, "ballistic_conductance_along": {"[1-210]": {"in_quanta_of_2e2_over_h_per_nm_of_width": 2.49, "per_area_of_the_cross_section_per_fOhm_m2": 0.464, "the_bulk's_per_fOhm_m2": 0.596, "over_the_bulk's": 0.78, "quanta_with_the_chemical_potential_shifted_by_eV": {"-0.2": 1.49, "-0.1": 0.988, "+0.1": 4.5, "+0.2": 5.21}, "conductivity_over_the_bulk's_if_all_states_had_one_lifetime": 0.563}, "[0001]": {"in_quanta_of_2e2_over_h_per_nm_of_width": 0.812, "per_area_of_the_cross_section_per_fOhm_m2": 0.151, "the_bulk's_per_fOhm_m2": 0.462, "over_the_bulk's": 0.327, "quanta_with_the_chemical_potential_shifted_by_eV": {"-0.2": 1.14, "-0.1": 0.552, "+0.1": 1.49, "+0.2": 1.83}, "conductivity_over_the_bulk's_if_all_states_had_one_lifetime": 0.189}}, "density_of_states_at_the_chemical_potential_per_eV_and_atom_of_the_conductor": 0.294, "the_bulk's_density_of_states": 0.273, "work_function_eV": 4.16, "excess_energy_eV_per_atom": 0.636, "excess_energy_per_nominal_surface_J_m2": 1.57}, "RPBE": {"lengths_scaled_by": 1.017, "ballistic_conductance_along": {"[1-210]": {"in_quanta_of_2e2_over_h_per_nm_of_width": 2.63, "per_area_of_the_cross_section_per_fOhm_m2": 0.482, "the_bulk's_per_fOhm_m2": 0.576, "over_the_bulk's": 0.837, "quanta_with_the_chemical_potential_shifted_by_eV": {"-0.2": 1.99, "-0.1": 1.03, "+0.1": 4.59, "+0.2": 4.83}, "conductivity_over_the_bulk's_if_all_states_had_one_lifetime": 0.611}, "[0001]": {"in_quanta_of_2e2_over_h_per_nm_of_width": 0.809, "per_area_of_the_cross_section_per_fOhm_m2": 0.148, "the_bulk's_per_fOhm_m2": 0.449, "over_the_bulk's": 0.33, "quanta_with_the_chemical_potential_shifted_by_eV": {"-0.2": 1.49, "-0.1": 0.584, "+0.1": 1.36, "+0.2": 1.6}, "conductivity_over_the_bulk's_if_all_states_had_one_lifetime": 0.19}}, "density_of_states_at_the_chemical_potential_per_eV_and_atom_of_the_conductor": 0.317, "the_bulk's_density_of_states": 0.286, "work_function_eV": 4.09, "excess_energy_eV_per_atom": 0.545, "excess_energy_per_nominal_surface_J_m2": 1.3}}, "agreement_on_the_conductance_per_area": {"[1-210]": {"range_across_methods_as_percent_of_their_mean": 18, "it_is": "below the bulk's in every method"}, "[0001]": {"range_across_methods_as_percent_of_their_mean": 11, "it_is": "below the bulk's in every method"}}, "inside_the_film": {"about": "In r²SCAN. The shares of the conductance along [1-210] weigh each state by its projections on the atoms' spheres, which favour d orbitals.", "layers": 4, "spacings_of_the_top_layers_in_the_bulk_and_here_A": [[1.155, 1.042], [1.155, 1.214], [1.155, 1.042]], "percent_of_the_conductance_by_layer_from_the_top": [["Al", 12.0], ["AlNi", 38.0], ["AlNi", 38.0], ["Al", 12.0]]}, "structure_in_r²SCAN": {"repeat_A": [[4.0005, 0.0, 0.0], [0.0, 4.8657, 0.0]], "currents'_directions": {"[1-210]": [1.0, 0.0, 0.0], "[0001]": [0.0, 1.0, 0.0]}, "atoms_A": [["Al", 2.0, 0.259, 7.601], ["Ni", 0.0, 0.691, 8.669], ["Al", 0.0, 3.107, 8.617], ["Ni", 2.0, 4.174, 9.831], ["Al", 2.0, 1.759, 9.883], ["Al", 0.0, -0.259, 10.899]]}, "notes_on_the_results": {"doubts": ["In r²SCAN, PBEsol and RPBE the conductance changes by over half within 0.1 eV of the chemical potential, so a small error in the levels would move it much."]}, "run_times": ["r²SCAN relaxation of a bulk crystal, in VASP, 4 runs (1 to 5 atoms): 12 to 247 s each on 16 vCPUs (AMD EPYC).", "r²SCAN bands of a bulk crystal, in VASP (5 atoms): 416 s on 32 vCPUs (AMD EPYC).", "PBEsol relaxation of a bulk crystal, in VASP, 4 runs (1 to 5 atoms): 6 to 65 s each on 16 vCPUs (AMD EPYC, Intel Xeon).", "PBEsol bands of a bulk crystal, in VASP (5 atoms): 139 s on 32 vCPUs (AMD EPYC).", "RPBE relaxation of a bulk crystal, in VASP, 4 runs (1 to 5 atoms): 6 to 54 s each on 16 vCPUs (AMD EPYC).", "RPBE bands of a bulk crystal, in VASP (5 atoms): 192 s on 32 vCPUs (AMD EPYC).", "PBEsol relaxation of a film, in VASP, 2 runs (6 atoms): 163 to 172 s each on 16 vCPUs (Intel Xeon).", "r²SCAN relaxation of a film, in VASP (6 atoms): 279 s on 16 vCPUs (Intel Xeon).", "r²SCAN single point of a film, in VASP, 2 runs (6 atoms): 460 to 496 s each on 16 vCPUs (AMD EPYC, Intel Xeon).", "r²SCAN bands of a film, in VASP (6 atoms): 622 s on 16 vCPUs (AMD EPYC).", "r²SCAN single point of a bulk crystal, in VASP, 2 runs (1 to 5 atoms): 20 to 590 s each on 16 vCPUs (AMD EPYC).", "PBEsol bands of a film, in VASP (6 atoms): 605 s on 16 vCPUs (AMD EPYC).", "PBEsol single point of a bulk crystal, in VASP, 2 runs (1 to 5 atoms): 5 to 323 s each on 16 vCPUs (AMD EPYC).", "RPBE bands of a film, in VASP (6 atoms): 334 s on 16 vCPUs (AMD EPYC).", "RPBE single point of a bulk crystal, in VASP, 2 runs (1 to 5 atoms): 37 to 344 s each on 16 vCPUs (AMD EPYC, Intel Xeon)."]}